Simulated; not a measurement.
{"formula": "BaAg2SiTe2Se2", "space_group": "C2", "property": "Raman spectrum", "method": {"name": "harmonic modes at Γ, from force constants by displacements in r²SCAN+rVV10, and Born charges and Raman tensors by perturbation theory in r²SCAN, with Placzek's formula for a powder's areas at 532 nm and 300 K, off resonance", "program": "The DFT code, with our own scripts for the modes, their symmetries and their areas", "known_error": "In our tests on 40 insulators, half of 110 measured Raman lines were met within 1.4%, and nine in ten within 7%."}, "notes": ["Strongest means of largest area. Widths aren't calculated, and a narrow line may stand taller.", "Only a few kinds of bond are examined in naming a mode's motion, so it may also stretch others.", "Stability away from Γ wasn't calculated.", "The values leave out spin–orbit coupling.", "The remaining notes are on the crystal's structure and ground state.", "r²SCAN+rVV10 puts Cu's and Ag's filled d levels too high, so such a compound's gap is typically 0.6 to 1.1 eV too narrow, and can close."], "caution": "Some of these results are doubtful; see the notes after them.", "structure": {"cell": {"a": 10.027, "b": 8.425, "c": 7.299, "beta": 132.49}, "sites": [["Ag", "2a", 0, 0, 0], ["Ag", "2a", 0, 0.3561, 0], ["Ba", "2b", 0, 0.6536, 0.5], ["Si", "2b", 0, 0.1374, 0.5], ["Te", "4c", 0.2028, 0.3061, 0.8869], ["Se", "4c", 0.1829, -0.0114, 0.4885]], "relaxed_in": "r²SCAN+rVV10", "starting_structure": "a calculated one from the Open Quantum Materials Database"}, "values": {"lines_allowed_by_symmetry": 21, "strongest_line_cm-1": null, "strongest_line_percent_of_area": null, "strongest_line_efficiency_1e-9_per_cm_per_sr": null, "total_efficiency_1e-9_per_cm_per_sr": null, "lines": [{"frequency_cm-1": 18, "symmetry": "B", "area_percent_of_strongest": null, "kinetic_energy_and_motion": "Ag 79%"}, {"frequency_cm-1": 32, "symmetry": "B", "area_percent_of_strongest": null, "kinetic_energy_and_motion": "Ba 41%, Se 24%, Te 20%"}, {"frequency_cm-1": 40, "symmetry": "A", "area_percent_of_strongest": null, "kinetic_energy_and_motion": "Ag 72%"}, {"frequency_cm-1": 45, "symmetry": "B", "area_percent_of_strongest": null, "kinetic_energy_and_motion": "Ag 46%, Te 26%, Ba 15%"}, {"frequency_cm-1": 59, "symmetry": "A", "area_percent_of_strongest": null, "kinetic_energy_and_motion": "Ag 95%"}, {"frequency_cm-1": 61, "symmetry": "B", "area_percent_of_strongest": null, "kinetic_energy_and_motion": "Ag 60%, Se 15%"}, {"frequency_cm-1": 84, "symmetry": "B", "area_percent_of_strongest": null, "kinetic_energy_and_motion": "Te 33%, Ag 32%, Se 17%"}, {"frequency_cm-1": 89, "symmetry": "A", "area_percent_of_strongest": null, "kinetic_energy_and_motion": "Ba 48%, Te 29%, Se 16%"}, {"frequency_cm-1": 99, "symmetry": "A", "area_percent_of_strongest": null, "kinetic_energy_and_motion": "Te 60%, Se 33%"}, {"frequency_cm-1": 104, "symmetry": "B", "area_percent_of_strongest": null, "kinetic_energy_and_motion": "Ba 50%, Te 35%"}, {"frequency_cm-1": 107, "symmetry": "B", "area_percent_of_strongest": null, "kinetic_energy_and_motion": "Se 49%, Ba 31%, Te 16%"}, {"frequency_cm-1": 111, "symmetry": "A", "area_percent_of_strongest": null, "kinetic_energy_and_motion": "Se 78%, Te 16%"}, {"frequency_cm-1": 124, "symmetry": "B", "area_percent_of_strongest": null, "kinetic_energy_and_motion": "Se 51%, Te 21%, Ag 17%"}, {"frequency_cm-1": 127, "symmetry": "A", "area_percent_of_strongest": null, "kinetic_energy_and_motion": "Te 78%, Se 21%"}, {"frequency_cm-1": 141, "symmetry": "A", "area_percent_of_strongest": null, "kinetic_energy_and_motion": "Te 45%, Se 42%"}, {"frequency_cm-1": 154, "symmetry": "B", "area_percent_of_strongest": null, "kinetic_energy_and_motion": "Se 56%, Ag 35%"}, {"frequency_cm-1": 180, "symmetry": "B", "area_percent_of_strongest": null, "kinetic_energy_and_motion": "Ag 57%, Te 39%"}, {"frequency_cm-1": 190, "symmetry": "A", "area_percent_of_strongest": null, "kinetic_energy_and_motion": "Se 70%, Te 25%"}, {"frequency_cm-1": 348, "symmetry": "B", "area_percent_of_strongest": null, "kinetic_energy_and_motion": "Si 88%"}, {"frequency_cm-1": 377, "symmetry": "A", "area_percent_of_strongest": null, "kinetic_energy_and_motion": "Si 84%; stretches Si–Se"}, {"frequency_cm-1": 415, "symmetry": "B", "area_percent_of_strongest": null, "kinetic_energy_and_motion": "Si 81%, Se 19%; stretches Si–Se"}], "optical_modes_by_where_symmetry_allows_them": {"Raman and infrared": "9A + 12B"}, "mean_electronic_permittivity": 7.59}, "ground_state": {"method": "r²SCAN+rVV10", "program": "dft", "energy_above_hull_meV_per_atom": 39, "magnetic_order": "none"}, "notes_on_the_results": {"notes": ["In r²SCAN+rVV10 the least direct gap is only 0.49 eV, under our limit of 0.7 eV, below which a response of third order depends strongly on the gap, and may not be converged. So the lines' areas are unsettled, and nothing that rests on them counts as a value.", "Its lines under 50 cm⁻¹ aren't counted among the strongest, in the shares or in the efficiencies. They lie close to the laser's own line, and their areas go nearly as the inverse square of an unsure frequency. As calculated, and in percent of the strongest line above 50 cm⁻¹, those areas are 280 at 18, 21 at 32, 27 at 40 and 24 at 45 cm⁻¹.", "By the unsettled areas, the line of largest area above 50 cm⁻¹, at 190 cm⁻¹ and of symmetry A, has an efficiency of 3576 × 10⁻⁹ per cm and steradian, and 44% of the area of all the transverse lines above 50 cm⁻¹. Together, they have 8216 × 10⁻⁹ per cm and steradian.", "In the vibration at 190 cm⁻¹, with the largest move of an atom taken as 0.1 Å, the first-order changes of length include +0.06 Å for Si–Se (2.27 Å long), +0.08 Å for Si–Te (2.52 Å long), −0.03 Å for Ag–Se (2.69 to 3.04 Å long), −0.03 to −0.01 Å for Ag–Te (2.69 to 2.98 Å long, and changing most at 2.98), −0.07 to +0.03 Å for Ba–Se (3.40 to 3.42 Å long, and changing most at 3.42) and −0.02 to −0.01 Å for Ba–Te (3.54 to 3.59 Å long, and changing most at 3.54).", "For the three strongest lines above 50 cm⁻¹ by the unsettled areas, the sites with at least 15% of the kinetic energy are: Se (70%) and Te (25%) in the A line at 190 cm⁻¹; Te (78%) and Se (21%) in the A line at 127 cm⁻¹; Ag2 (66%) and Ag1 (29%) in the A line at 59 cm⁻¹. An element's sites are numbered in the structure's order.", "With a least direct gap of only 0.49 eV in r²SCAN+rVV10, the Raman strengths are rough, and in our test a gap of 1.2 eV gave ZnO the wrong strongest line. They grow fast as a gap narrows, so any error in the gap shows in them, and a laser of 2.33 eV that is near the real gap, or above it, gives other strengths, by resonance.", "The lowest frequency is too near zero to tell whether the crystal would distort, since for such a vibration a real one under 20 cm⁻¹ can't be told from an imaginary one.", "Polar modes are given at their transverse frequencies, with only the Raman area that is scattered within about 15 cm⁻¹ of those. Their longitudinal and oblique waves scatter at other frequencies, up to 426 cm⁻¹, and are left out of the lines, the total and the shares."]}, "run_times": {"this_property": ["r²SCAN+rVV10 finite-difference Γ-point phonons with their ground state, 2 runs (8 atoms): 2.5 min (180 k-points) and 15 min (648 k-points) on 16 vCPUs.", "r²SCAN DFPT permittivity and Born charges with their ground state (8 atoms, 180 k-points, further k-points of its own for the field's response): 3.7 min on 16 vCPUs (Intel Xeon).", "r²SCAN DFPT Raman tensors and χ⁽²⁾ with their ground state (8 atoms, 4×4×4 k-mesh, 294-point k-mesh for the density and further k-points of its own for the field's response): 23 min on 16 vCPUs (Intel Xeon).", "Together these used 12 vCPU-hours."]}}